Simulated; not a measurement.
{"formula": "HfNbSn", "space_group": "I4mm", "property": "electric field gradients and quadrupole couplings", "method": {"name": "r²SCAN", "program": "dft", "known_error": "In our tests on 74 crystals, none a known magnet or with a U, 83 quadrupole couplings lay typically 10% from the measured ones, but small ones can be far off, and in four salts with nearly degenerate d orbitals Fe's Mössbauer splittings were mostly 1.6 to 3 times too large."}, "notes": ["The gradients are for atoms at rest. Vzz is the tensor's principal value of largest size. A coupling is the size of eQVzz/h, for the isotope's tabulated quadrupole moment Q (Stone, IAEA, INDC(NDS)-0833, 2021).", "Spin–orbit coupling is left out, which can move the gradients at and beside Hf and Sn. In our tests it moved some heavy elements' by next to nothing, and Bi's in Bi₂Se₃ by over half.", "The gradients are those of the magnetic state, whose order, uneven filling of the orbitals or slight distortion can give a site a gradient or an asymmetry that the structure's symmetry forbids. Where it makes a site's atoms differ, the largest is given. An NQR line leaves out the hyperfine field of that order, which would split it.", "The remaining notes are on the crystal's structure and ground state.", "r²SCAN can give a metal moments that are too large, or that the real one lacks, and can choose the wrong order."], "caution": "Some of these results are doubtful; see the notes after them.", "values": {"sites": {"Hf": {"Vzz_1e21_V_per_m2": -7.37, "asymmetry": 0.0, "isotope": "177Hf", "quadrupole_coupling_size_MHz": 600, "highest_NQR_line_MHz": 129}, "Nb": {"Vzz_1e21_V_per_m2": -3.92, "asymmetry": 0.0, "Vzz_axis": "along c (along its bonds to Hf and Sn)", "isotope": "93Nb", "quadrupole_coupling_size_MHz": 30.3, "highest_NQR_line_MHz": 5.05}, "Sn": {"Vzz_1e21_V_per_m2": -1.88, "asymmetry": 0.0}}}, "structure": {"cell": {"a": 3.627, "c": 9.291}, "sites": [["Hf", "2a", 0, 0, 0], ["Nb", "2a", 0, 0, 0.3338], ["Sn", "2a", 0, 0, 0.6736]], "relaxed_in": "r²SCAN", "starting_structure": "a calculated one from the Alexandria database"}, "ground_state": {"method": "r²SCAN", "program": "dft", "energy_above_hull_meV_per_atom": 94, "magnetic_order": "antiferromagnetic", "kind_of_order_is_decided_in_this_method": false}, "notes_on_the_results": {"notes": ["By Löwdin's projections, Nb's d orbitals hold 4.45 electrons, and dxy + dx²−y² − (dxz + dyz)/2 − dz² is −0.15, with z along the axis of Vzz. These counts move charge from anions to cations, so they compare only between sites with like neighbours, and to about 0.03 electron. A positive imbalance makes Vzz more positive, but uneven p orbitals, which aren't counted, often outweigh it.", "At Hf and Sn, a coarser mesh of k-points may change the gradient by up to a quarter, or by 0.04 × 10²¹ V/m² where it is small.", "The remaining notes are on the crystal's structure and ground state.", "The crystal lies 94 meV per atom above another structure of this formula, one from Alexandria in space group I4/mmm.", "The magnetic order is undecided, since the lowest states are too close to rank with confidence."]}, "run_times": {"this_property": ["r²SCAN single point with electric field gradients, 2 runs (6 atoms, spin-polarised): 41 s (1,568 k-points) and 50 s (3,072 k-points) on 16 vCPUs (AMD EPYC).", "r²SCAN single point (6 atoms, 1,944 k-points, spin-polarised): 54 s on 16 vCPUs (AMD EPYC).", "Together these used 39 vCPU-minutes."]}}